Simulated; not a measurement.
{"formula": "Ba2AmOsO6", "space_group": "Fm-3m", "property": "plasma frequency and Fermi velocity", "method": {"name": "r²SCAN", "program": "The DFT code and BoltzTraP2 26.3.1", "known_error": "In our tests on 28 metals, its plasma frequencies missed the measured ones by 13% in the median and were mostly too high, most of all in the magnets Fe and FeSn, at 1.7 and 2.6 times the measured."}, "notes": ["BoltzTraP2 interpolated the bands from 349 irreducible k-points. The sums over the Fermi surface are at 300 K, without spin–orbit coupling, averaged over magnetic domains. The plasma frequency is Drude's, unscreened. All electrons are taken to have one mean free path λ, which isn't calculated. Correlations that make electrons heavier are left out.", "In reality an actinide's 5f bands are much changed by spin–orbit coupling and by correlation, which are left out, so these figures are only a rough guide wherever those bands reach the Fermi level.", "These are the figures of the magnetic order that is given, and can change much with that order.", "The remaining notes are on the crystal's structure and ground state.", "Nearly all the compounds of Am from which the hull is built are copies of like elements' compounds, so a missing competing phase is likelier than usual.", "A partly filled 5f shell has several states in r²SCAN, and a calculation can end in one that is up to 0.1 eV per atom above the lowest, with another gap and another ranking of the magnetic orders. In our tests against measurement, r²SCAN bound trivalent americium too weakly, by about 0.8 eV for each Am atom, and tetravalent by 0.4. So it can make americium divalent where it really isn't.", "The ground state's moments on americium are the spins alone, without the orbital moments that spin–orbit coupling brings. In trivalent americium, the usual kind, the orbital moment cancels the spin, so americium may really have no moment.", "r²SCAN puts the filled 5f levels of americium too high and the empty ones too low, which can close a gap, and then makes its magnetic order unreliable.", "Without a U, r²SCAN can turn an insulating oxide or halide with moments into a metal.", "The magnetic orders were compared without spin–orbit coupling, which is strong on Os, and can change which is lowest.", "r²SCAN can give a metal moments that are too large, or that the real one lacks, and can choose the wrong order."], "caution": "Some of these results are doubtful; see the notes after them.", "structure": {"cell": {"a": 8.467}, "sites": [["Ba", "8c", 0.25, 0.25, 0.25], ["Am", "4a", 0, 0, 0], ["Os", "4b", 0.5, 0.5, 0.5], ["O", "24e", 0.267, 0, 0]], "relaxed_in": "r²SCAN", "starting_structure": "a guess, made by putting other elements into another crystal's structure, with its cell estimated from like compounds, by learned potentials and a fit to DFT's volumes"}, "values": {"plasma_frequency_eV": 0.56, "rms_fermi_velocity_1e5_m_per_s": 1.72, "resistivity_times_mean_free_path_1e-16_ohm_m2": 302, "spin_polarisation_of_current_percent": 100}, "ground_state": {"method": "r²SCAN", "program": "dft", "energy_above_hull_meV_per_atom": 0, "magnetic_order": "ferrimagnetic"}, "notes_on_the_results": {"notes": ["The mean plasma frequency is 0.56 eV for the majority spin and 0.00 eV for the minority spin, which add in squares. In these sums the two spins have 0.06 and 0.00 states per eV and atom. With one relaxation time, the current's spin polarisation is 100%, in favour of the majority spin.", "In this method it has few carriers, whose number rests on a slight overlap of the bands, so these figures are only rough.", "The remaining notes are on the crystal's structure and ground state.", "A distortion to a lower symmetry strains the crystal by up to 1.1% and shifts atoms by up to 0.02 Å, which is averaged out in the structure that is given.", "Spin–orbit coupling takes the ground state's density of states at the Fermi level from 0.08 to 0.12 per eV per atom."]}, "run_times": {"this_property": ["r²SCAN single point with band energies, 5 runs (10 atoms, 600 k-points, spin-polarised): from 34 s (bands at 126 k-points) to 80 s (bands at 320 k-points) on 16 vCPUs (Intel Xeon), summing to 4.6 min.", "BoltzTraP2, band interpolation and Boltzmann transport, 3 runs (10 atoms): from 3 s (6 bands, 59 irreducible k-points) to 5 s (6 bands, 349 irreducible k-points) on 4 vCPUs (AMD EPYC), summing to 11 s.", "Together these used 75 vCPU-minutes."]}}